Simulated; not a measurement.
{"formula": "La4NiO8", "space_group": "Cmmm", "property": "band gap under pressure", "method": {"name": "r²SCAN+U (U = 2.4 eV on Ni), from cells of slightly less and more volume with the shape and atoms relaxed, at 0 K", "program": "dft", "known_error": "In our tests of r²SCAN on nine mostly stiff crystals without moments, the gap's dE/d ln V was on average 1.0 eV from the measured one and its dE/dP 7 meV per GPa, though a soft crystal's error per GPa can be many times that."}, "notes": ["The remaining notes are on the crystal's structure and ground state.", "In a compound of low-spin Fe, Co or Ni without moments, the gap in r²SCAN+U can be too wide as well as too narrow."], "caution": "Some of these results are doubtful; see the notes after them.", "values": {"gap_slope_with_pressure_meV_per_GPa": -6.1, "gap_slope_with_log_volume_eV": 0.83, "least_direct_gap_slope_with_log_volume_eV": 1.12, "hydrostatic_bulk_modulus_GPa": 136}, "structure": {"cell": {"a": 5.307, "b": 12.716, "c": 5.315}, "sites": [["La", "4i", 0, 0.3674, 0], ["La", "4j", 0, 0.1336, 0.5], ["Ni", "2a", 0, 0, 0], ["O", "4i", 0, 0.157, 0], ["O", "4j", 0, 0.3123, 0.5], ["O", "8o", 0.2484, 0, 0.2373]], "relaxed_in": "r²SCAN+U (U = 2.4 eV on Ni)", "starting_structure": "a calculated one from the Alexandria database"}, "ground_state": {"method": "r²SCAN+U", "program": "dft", "energy_above_hull_meV_per_atom": 81, "band_gap_eV": 1.11, "magnetic_order": "none"}, "notes_on_the_results": {"notes": ["With 2% less and more volume (steps of 0.02 in ln V), and the shape and atoms relaxed, the pressure changes by +2.85 and −2.58 GPa, which is a bulk modulus of 136 GPa. Each 1% of volume changes a by 0.32%, b by 0.31% and c by 0.36%.", "The r²SCAN+U gap changes by −17 meV when squeezed and by +16 meV when stretched, so dE/d ln V is 0.83 eV and dE/dP is −6.1 meV per GPa.", "The least direct gap changes by −20 meV when squeezed and by +25 meV when stretched, so its dE/d ln V is 1.12 eV and its dE/dP is −8.3 meV per GPa.", "A small strain leads to a lower energy, so the structure may be unstable, and these results are for it with its symmetry kept.", "A slope of under 1 eV in the volume is within the method's error, so even its sign is unsure."]}, "run_times": {"this_property": ["r²SCAN+U relaxation in a fixed cell, 6 runs (13 atoms, 200 k-points): from 11 s (1 step) to 18 s (5 steps) on 16 vCPUs (AMD EPYC), summing to 89 s.", "r²SCAN+U single point with band energies, 3 runs (13 atoms, 200 k-points, bands at 48 k-points): 25 to 26 s each on 4 vCPUs (AMD EPYC), summing to 76 s.", "Together these used 29 vCPU-minutes."]}}